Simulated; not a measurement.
{"formula": "Cu2Au7Al2", "space_group": "C2/m", "property": "relaxed structure and formation energy", "method": {"name": "r²SCAN", "program": "our DFT code", "known_error": "On alloys and other crystals with few anions or none in our tests, it missed measured formation enthalpies by 0.05 eV per atom and volumes by 1.5% on average. Its competing phases and elements may have used any of our builds. Put on one zero, their energies agreed within 0.13 meV per atom in nine of ten, but about one magnetic run in fifty ended in another state."}, "notes": ["The values with spin–orbit coupling rest on a further run, with no atom moved. All the others leave it out. In our tests on six compounds, our DFT code and VASP differed by 0.01 eV per atom on average in the coupling's effect on the formation energy.", "The hull is built from a list of measured and predicted phases of these elements, in the same method. Most of those were relaxed by a learned potential and then loosely by DFT, which in a few left the potential's cell as it was.", "In our tests the cohesive energies of 22 transition metals missed by 0.4 eV per atom on average, and a compound carries its elements' errors in proportion.", "The states at the Fermi level are averaged over about 0.1 eV.", "A label such as Au1 counts that element's sites, in the structure's order.", "The formation energy is relative to fcc Cu, fcc Au and fcc Al.", "Our list of phases has no other structure of this formula, so none was compared."], "values": {"formation_energy_eV_per_atom": -0.169, "energy_above_hull_meV_per_atom": 39, "cohesive_energy_eV_per_atom": 3.71, "band_gap_eV": 0.0, "states_at_fermi_level_per_eV_per_atom": 0.3, "unenhanced_sommerfeld_coefficient_mJ_per_K2_per_mol_of_atoms": 0.71, "density_g_per_cm3": 13.97, "volume_Å3_per_atom": 16.86, "magnetic_order": "none", "formation_energy_with_spin_orbit_eV_per_atom": -0.181, "band_gap_with_spin_orbit_eV": 0.0, "states_at_fermi_level_with_spin_orbit_per_eV_per_atom": 0.3, "dimensions_of_bonding": 3, "is_polar": false, "nearest_neighbours_Å": {"Au–Al": 2.56, "Cu–Au": 2.65}, "neighbours": {"Cu": "6 Au (4 at 2.65 and 2 at 2.70 Å), 2 Cu at 2.76 Å and 4 Al (2 at 2.82 and 2 at 2.93 Å) [cuboctahedron]", "Au1": "2 Al at 2.66 Å and 8 Au at 2.86 Å", "Au2": "3 Al (1 at 2.56 and 2 at 2.80 Å), 4 Cu at 2.65 Å and 4 Au (2 at 2.94 and 2 at 2.95 Å)", "Au3": "1 Cu at 2.70 Å, 2 Al at 2.70 and 2.71 Å and 7 Au at 2.76 to 2.97 Å", "Al": "8 Au at 2.56 to 2.80 Å and 4 Cu (2 at 2.82 and 2 at 2.93 Å) [cuboctahedron]"}, "lowest_mixture_of_other_formulas": [{"formula": "Cu2Au6Al", "space_group": "Fmmm", "share_of_atoms": 0.591, "formation_energy_eV_per_atom": -0.151, "structure_is_by_analogy": true}, {"formula": "CuAu4Al2", "space_group": "R-3m", "share_of_atoms": 0.353, "formation_energy_eV_per_atom": -0.293, "structure_is_from": "Alexandria"}, {"formula": "Au8Al3", "space_group": "R-3c", "share_of_atoms": 0.056, "formation_energy_eV_per_atom": -0.274, "structure_is_from": "the Materials Project"}], "energy_above_that_mixture_meV_per_atom": 39}, "structure": {"cell": {"a": 5.512, "b": 8.051, "c": 8.755, "beta": 107.34}, "sites": [["Cu", "4g", 0, 0.245, 0], ["Au", "2c", 0, 0, 0.5], ["Au", "4i", 0.3198, 0, 0.1246], ["Au", "8j", 0.1642, 0.2508, 0.3224], ["Al", "4i", 0.1529, 0, 0.8181]], "relaxed_in": "r²SCAN", "before_relaxation": {"source": "a calculated one from the Alexandria database", "space_group": "C2/m", "cell": {"a": 5.481, "b": 8.795, "c": 7.816, "beta": 94.18}, "sites": [["Cu", "4g", 0, 0.2405, 0], ["Au", "2c", 0, 0, 0.5], ["Au", "4i", 0.302, 0, 0.1581], ["Au", "8j", 0.1388, 0.2845, 0.3317], ["Al", "4i", 0.1765, 0, 0.8364]]}}, "notes_on_the_results": {"notes": ["DFT reaches this structure both by itself and after a learned potential has taken the relaxation's first steps. No distortion of lower symmetry was looked for, except any that an order of spins or orbitals brings, so the crystal may be unstable against one.", "No lower state came from starting with parallel spins."]}, "run_times": {"relaxation_and_ground_state": ["The learned potential PET-MAD, first guess at the structure, which DFT may not use (11 atoms): 17 s on 4 vCPUs (AMD EPYC).", "Our DFT code, r²SCAN single point, 3 runs (11 atoms): from 13 s (180 k-points, light settings) to 33 s (48 k-points, spin-polarised) on 4 vCPUs (Intel Xeon), summing to 68 s.", "Our DFT code, r²SCAN single point, 2 runs (11 atoms, 180 k-points, spin-polarised, light settings): 9 to 19 s each on 16 vCPUs.", "Our DFT code, r²SCAN relaxation, 4 runs (11 atoms): from 19 s (81 k-points, 8 steps) to 61 s (480 k-points, 8 steps) on 16 vCPUs (Intel Xeon), summing to 2.5 min.", "Our DFT code, r²SCAN single point with band energies (11 atoms, 294 k-points, bands at 320 k-points): 40 s on 16 vCPUs (Intel Xeon).", "Our DFT code, r²SCAN single point with density of states (11 atoms, 96 k-points, 768-point k-mesh for the density of states): 28 s on 16 vCPUs (Intel Xeon).", "Our DFT code, r²SCAN+SOC single point with density of states (11 atoms, 96 k-points, 768-point k-mesh for the density of states): 70 s on 16 vCPUs (Intel Xeon).", "Together these used 90 vCPU-minutes."]}}